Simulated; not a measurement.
{"formula": "Ac2MnSnO6", "space_group": "C2/m", "property": "refractive index and optical absorption", "method": {"name": "r²SCAN+U by independent particles, moved to HSE06's gap, without excitons, local fields, phonons or spin–orbit coupling", "program": "dft", "known_error": "We have no test on magnets, and in our tests on 54 other crystals with direct gaps over 1.2 eV, it missed the refractive index measured below the gap by 3% on average."}, "notes": ["In a magnet one shift for all transitions is crude, and those within an ion's own shell, which colour many such crystals, are missing.", "The onsets share the error of HSE06's gap. In our tests on eight chalcogenides of divalent manganese, HSE06 missed the measured gap by 0.3 eV on average, and was about 1 eV too narrow in the one oxide.", "The remaining notes are on the crystal's structure and ground state.", "In our tests on oxides of divalent Mn or Ni, the gap in r²SCAN with a U was mostly too narrow, by up to 1.8 eV.", "r²SCAN+U can choose the wrong magnetic order, or give one to a crystal that really has none."], "structure": {"cell": {"a": 10.119, "b": 5.797, "c": 5.882, "beta": 125.28}, "sites": [["Mn", "2a", 0, 0, 0], ["Ac", "4i", 0.2497, 0, 0.7391], ["Sn", "2d", 0, 0.5, 0.5], ["O", "4i", 0.2579, 0, 0.169], ["O", "8j", 0.0508, 0.2534, 0.3083]], "relaxed_in": "r²SCAN+U (U = 1.7 eV on Mn)", "starting_structure": "a calculated one from the Alexandria database"}, "values": {"refractive_index_at_long_wavelengths": 2.05, "electronic_permittivity": 4.2, "refractive_index_at_589_nm": 2.09, "refractive_index_at_589_nm_by_polarisation": {"perpendicular to the bc plane": 2.08, "at 3° from b": 2.08, "at 3° from c": 2.12}, "birefringence_at_long_wavelengths": 0.034, "birefringence_at_589_nm": 0.037, "abbe_number": 34, "onset_of_direct_absorption_at_1_per_μm_eV": 4.12, "onset_above_band_gap_eV": 1.1, "onset_of_direct_absorption_at_10_per_μm_eV": 4.85, "direct_absorption_at_589_nm_per_μm": 0, "efficiency_of_an_ideal_solar_cell_0.5_μm_thick_by_direct_absorption_percent": 0.4}, "ground_state": {"method": "r²SCAN+U", "program": "dft", "energy_above_hull_meV_per_atom": 0, "magnetic_order": "antiferromagnetic"}, "notes_on_the_results": {"notes": ["Every transition is moved up by 0.75 eV, which makes the least direct gap 3.02 eV, as in HSE06. That is also its band gap.", "The transition across r²SCAN+U's least direct gap is forbidden or nearly so: its Kane energy 2|p|²/m is under 0.01 eV. The first transition at that point whose mean Kane energy is 1 eV or more lies 2.21 eV higher.", "Direct absorption that is under 1 per μm, but can still matter in a thick piece, begins at the least direct gap of 3.02 eV.", "Some polarisation reaches 1 per μm at 4.03 eV, and at 4.27 eV all of them do, a spread of 0.24 eV. The first polarisation lies at 51° from c and the last at 44° from b, 89° apart.", "Up to 10 eV, the mean ε₂, smoothed by 0.1 eV, has a peak of 6.1 at 9.0 eV.", "Sunlight (AM1.5G) offers 1.7 mA/cm² above the band gap of 3.02 eV, of which a film 500 nm thick on a mirror, with no reflection at its front, absorbs 0.2. With only the radiative loss of a perfect absorber with that gap, a film's efficiency would be 0.4%."]}, "run_times": {"this_property": ["HSE06 single point with band energies (20 atoms, 24 k-points, bands at 4 k-points, spin-polarised): 30 s on 32 vCPUs (AMD EPYC).", "r²SCAN+U single point with independent-particle optics, 2 runs (20 atoms, 150 k-points, spin-polarised): 56 s (1 k-point for the optics, 87 empty bands) and 83 min (119 empty bands, k·p interpolation between the k-points) on 16 vCPUs (AMD EPYC).", "Together these used 23 vCPU-hours."]}}